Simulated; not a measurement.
{"formula": "RbSb3Se5", "space_group": "Pnma", "property": "relaxed structure and formation energy", "method": {"name": "r²SCAN+rVV10", "program": "dft"}, "notes": ["A learned potential took the relaxation's first steps, and DFT finished it. No distortion of lower symmetry was looked for, except any that an order of spins or orbitals brings, so the crystal may be unstable against one.", "The values with spin–orbit coupling rest on a further run, with no atom moved. All the others leave it out.", "The hull is built from a list of measured and predicted phases of these elements, in the same method. Most of those were relaxed by a learned potential and then loosely by DFT, which in a few left the potential's cell as it was.", "A label such as Sb1 counts that element's sites, in the structure's order.", "The formation energy is relative to bcc Rb, rhombohedral Sb and trigonal Se.", "A real form can lie above another if it is made at high pressure or temperature. DFT can also misrank two forms, as r²SCAN puts rutile above anatase, and hcp Co above bcc.", "Without spin–orbit coupling, a narrow gap in r²SCAN+rVV10 of a compound of Sb, Te, Hg or Tl can be too wide as well as too narrow."], "caution": "Some of these results are doubtful; see the notes after them.", "structure": {"cell": {"a": 22.14, "b": 4.06, "c": 12.285}, "sites": [["Rb", "4c", 0.092, 0.25, 0.1754], ["Sb", "4c", 0.1614, 0.25, 0.8327], ["Sb", "4c", 0.1978, 0.25, 0.473], ["Sb", "4c", 0.4406, 0.25, 0.1213], ["Se", "4c", 0.0389, 0.25, 0.7841], ["Se", "4c", 0.0772, 0.25, 0.4563], ["Se", "4c", 0.2958, 0.25, 0.8216], ["Se", "4c", 0.3213, 0.25, 0.1572], ["Se", "4c", 0.3387, 0.25, 0.4855]], "relaxed_in": "r²SCAN+rVV10", "before_relaxation": {"source": "a calculated one from the Materials Project", "space_group": "Pnma", "cell": {"a": 22.072, "b": 4.084, "c": 12.442}, "sites": [["Rb", "4c", 0.0937, 0.25, 0.1727], ["Sb", "4c", 0.1615, 0.25, 0.8252], ["Sb", "4c", 0.1987, 0.25, 0.4711], ["Sb", "4c", 0.4414, 0.25, 0.1157], ["Se", "4c", 0.0378, 0.25, 0.7765], ["Se", "4c", 0.076, 0.25, 0.4528], ["Se", "4c", 0.2957, 0.25, 0.8207], ["Se", "4c", 0.3197, 0.25, 0.1524], ["Se", "4c", 0.3379, 0.25, 0.4784]]}}, "values": {"formation_energy_eV_per_atom": -0.509, "energy_above_hull_meV_per_atom": 22, "cohesive_energy_eV_per_atom": 3.03, "band_gap_eV": 0.91, "gap_is_direct": false, "least_direct_gap_eV": 0.93, "density_g_per_cm3": 5.09, "volume_Å3_per_atom": 30.68, "magnetic_order": "none", "formation_energy_with_spin_orbit_eV_per_atom": -0.501, "band_gap_with_spin_orbit_eV": 0.84, "least_direct_gap_with_spin_orbit_eV": 0.87, "dimensions_of_bonding": 3, "is_polar": false, "nearest_neighbours_Å": {"Sb–Se": 2.68, "Rb–Se": 3.45}, "neighbours": {"Rb": "7 Se at 3.45 to 3.68 Å", "Sb1": "6 Se at 2.76 to 2.99 Å [SbSe₆ octahedron, angles 81 to 98°]", "Sb2 and Sb3": "6 Se at 2.68 to 3.17 Å", "Se1 and Se3": "3 Sb at 2.76 to 2.98 Å and 2 Rb at 3.57 to 3.68 Å", "Se2": "4 Sb (1 at 2.68, 2 at 2.90 and 1 at 3.17 Å) and 1 Rb at 3.47 Å", "Se4": "5 Sb (1 at 2.68, 2 at 2.99 and 2 at 3.07 Å)", "Se5": "3 Sb (2 at 2.76 and 1 at 3.12 Å, the nearest two 94° apart) and 2 Rb at 3.45 Å"}, "shortest_distances_of_other_pairs_Å": {"Sb–Sb": 4.0}, "lowest_mixture_of_other_formulas": [{"formula": "Rb2Sb8Se13", "space_group": "P2_1/m", "share_of_atoms": 0.639, "formation_energy_eV_per_atom": -0.479, "structure_is_by_analogy": true}, {"formula": "Rb2Sb4Se7", "space_group": "C2/c", "share_of_atoms": 0.361, "formation_energy_eV_per_atom": -0.619, "structure_is_by_analogy": true}], "energy_above_that_mixture_meV_per_atom": 20}, "measured": ["Measured on RbSb3Se5 (P21/c): volume 29.61 Å³/atom (diffraction)."], "notes_on_the_results": {"notes": ["Through its 6 Se, Sb1 shares edges with 7 Sb, and corners with 2 Sb (Sb–Se–Sb 179°). Through its 6 Se, Sb2 shares edges with 7 Sb, and corners with 3 Sb (Sb–Se–Sb 167 to 179°). Through its 6 Se, Sb3 shares edges with 8 Sb, and a corner with 1 Sb (Sb–Se–Sb 167°). That count leaves out Rb.", "The crystal lies 22 meV per atom above another structure of this formula, a measured one (COD 1540959) in space group P2_1/c. That structure has a formation energy of −0.531 eV per atom and 30.1 Å³ per atom, and is listed with 36 atoms in its primitive cell. On its own mesh of k-points, that structure's gap is 1.6 eV in r²SCAN+rVV10.", "The relaxed crystal is itself among the listed phases, one from the Materials Project, and the Materials Project or the COD lists a sample in its space group.", "No moments survive from a start with parallel spins.", "The band gap is indirect, from Γ to the zone-boundary point k = (0.5, 0, 0). At their nearest, the two edges' k-points lie 0.14 Å⁻¹ apart. The least direct gap lies at the zone-boundary point k = (0.5, 0, 0). Here k is in the reciprocal axes of the conventional cell."], "on_the_method": {"known_error": "On compounds with a large volume per atom in our tests, it missed measured formation enthalpies by 0.06 eV per atom and volumes by 1.7% on average. Its competing phases and elements may have used any of our builds. Put on one zero, their energies agreed within 0.13 meV per atom in nine of ten, but about one magnetic run in fifty ended in another state."}}, "run_times": {"relaxation_and_ground_state": ["The learned potential PET-MAD, first guess at the structure, which DFT may not use (36 atoms): 13 s on 4 vCPUs (Intel Xeon).", "r²SCAN+rVV10 single point, 3 runs (36 atoms): from 25 s (10 k-points, spin-polarised) to 28 s (42 k-points) on 16 vCPUs, summing to 80 s.", "r²SCAN+rVV10 relaxation, 2 runs (36 atoms): 26 s (10 k-points, 9 steps) and 67 s (20 k-points, 10 steps) on 16 vCPUs (Intel Xeon).", "r²SCAN+rVV10 single point with band energies, 2 runs (36 atoms, 20 k-points): 41 s (bands at 9 k-points) and 48 s (bands at 40 k-points) on 16 vCPUs (Intel Xeon).", "r²SCAN+rVV10+SOC single point with band energies (36 atoms, 12 k-points, bands at 13 k-points): 84 s on 16 vCPUs (Intel Xeon).", "Together these used 93 vCPU-minutes."]}}